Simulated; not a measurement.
{"fragment": "SiF2I2", "formula": "SiF2I2", "face": "C54-TiSi₂(131)", "about": "Part of a network of reactions for the thermal atomic layer deposition of TiSi2 on itself. The slab was cut from the crystal at rev-vdW-DF2's lattice (a = 4.805, b = 8.267, c = 8.541 Å), and is 7.5 Å thick, with its lowest 50% of atoms held and Si and Ti outermost. In rev-vdW-DF2 its surface energy is 10% above that of the lowest face that was tried, (111), at chemical potentials midway between those of the film's equilibria with its two neighbouring solids. In rev-vdW-DF2's tests of this slab with Cl, CO and an adatom, a finer k-mesh than the energies' moved an energy of adsorption by up to 0.01 eV (0.8%), a wider cell (where the site was the same) by 0.008 eV (0.5%), and more held layers by 0.01 eV (0.7%), where the percentages are of those energies' mean size. By rev-vdW-DF2's static energies this ending would take up more Si even at the film's Si-poor limit, so a lone fragment here binds to a face that would probably be partly covered. The film is taken to be this form of the crystal, though it may grow in another, or be amorphous.", "method": "Plane-wave PAW DFT. rev-vdW-DF2 made the structures and vibrations, from starts that learned potentials proposed, and r²SCAN+rVV10, optB88-vdW and RPBE are single points on those structures. optB88-vdW is close kin to rev-vdW-DF2, so their agreement shows little, and RPBE has no dispersion, so it binds large fragments too weakly. A star marks what is adsorbed. Each fragment is alone in its cell on a clean face, where a film that grows is crowded and rough. Energies are electronic, with no zero-point energy unless they say so. The slab is Ti24Si48, with its lowest 36 atoms held, in a cell of 1.11 nm² by 25 Å, with a dipole correction. Its k-mesh is 2×2 shifted for structures and 3×3 shifted for energies, which are extrapolated from a Gaussian smearing of 0.2 eV. Each energy had a search for lower electronic states. rev-vdW-DF2's also tested for a magnet, and the other methods have spin only where it found one. Free molecules and solids were relaxed in rev-vdW-DF2 too, in cells and meshes of their own, and each method has one cutoff for them and the slab. Atoms count as bonded within 1.22 times the sum of their covalent radii plus 0.1 Å, and hollows of different stacking aren't told apart. Wavenumbers are with the slab held still, so by the reduced mass the stretch of a bond to one of its atoms is too low, by up to about half where that atom is much the lighter.", "search": "The learned potential PET-MAD relaxed 112 starts, which were made by bringing the free molecule down onto the face, and as that could put its centre on the slab, 72 more that were docked. It then tried 96 changes to the lowest. Another learned potential relaxed 144 more starts. DFT relaxed 3 of the proposed structures.", "known_errors": ["Against 9 binding energies of H, O and small molecules on Ru, Rh and Ir, derived from measurements, the mean absolute error was 0.33 eV (29% of the mean size) in rev-vdW-DF2, 0.49 (43%) in r²SCAN+rVV10, 0.33 (29%) in optB88-vdW and 0.29 (25%) in RPBE. In rev-vdW-DF2, all of them were too strong. RPBE's error is mostly that of NH₃ and two alkanes, which it binds too weakly or not at all. In rev-vdW-DF2, 7 differences between them of over 0.2 eV (0.61 on average) were 25% off, and 100% had the right sign. So rev-vdW-DF2 missed our pass mark (0.2 eV and 25%, with differences under 50% off and 85% right in sign). Trends between faces are barely tested. No measured case had a halogen, a precursor or a large ligand, or was on Mo or a compound.", "A random 75 early fragments were searched again, about three times as hard and from another seed. In rev-vdW-DF2 that found a state over 0.1 eV lower (3% of a mean formation energy) in 6 of them, by at most 0.8 eV. The larger ones among them had had about 50 to 65 starts on PET-MAD, where later ones have 112."], "first_starts_that_became_something_else_on_PET-MAD": {"SiF2I* + I*": 41, "SiF2* + 2 I*": 4}, "run_times": ["a search for a fragment's poses with the learned potential PET-MAD (77 atoms): 1,184 s on 16 vCPUs (AMD EPYC).", "relaxations with a learned potential, and not DFT (77 atoms): 21 s on one shared H100.", "rev-vdW-DF2 relaxation of a slab, 4 runs (72 to 77 atoms): 31 to 337 s each on 16 vCPUs (AMD EPYC, Intel Xeon).", "rev-vdW-DF2 single point on a slab, with a search for lower electronic states, 2 runs (72 atoms): 14 to 344 s each on 16 vCPUs (AMD EPYC).", "r²SCAN+rVV10 single point on a slab, with a search for lower electronic states (72 atoms): 104 s on 16 vCPUs (AMD EPYC).", "optB88-vdW single point on a slab, with a search for lower electronic states (72 atoms): 31 s on 16 vCPUs (AMD EPYC).", "RPBE single point on a slab, with a search for lower electronic states (72 atoms): 40 s on 16 vCPUs (Intel Xeon)."]}